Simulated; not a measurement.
{"formula": "BaSr2CdO4", "space_group": "Cmcm", "property": "orbital make-up of the electronic states", "method": {"name": "r²SCAN, with Löwdin's projections of the states", "program": "our DFT code", "known_error": "In our tests on 61 crystals, our DFT code and VASP agreed within 0.05 eV on a centre and 1 point on a share nine times in ten, but another choice of orbitals often changes a share by 10 to 60% of itself, and typically moves a centre by 0.1 eV, or by 0.3 for an early metal's d and 0.7 for a metal's p."}, "notes": ["Our DFT code projects the states on free atoms' orbitals, made orthogonal by Löwdin's method, and our own script averages over energy, so counts and shares are approximate.", "A shell's centre is the mean energy of the middle 80% of its filled states, over all its element's atoms, and its marks are the means around their 10% and 90% points. Its count includes its share of the bonds, so a formally empty shell has one too.", "What a shell has below the lowest energy that is counted, as in the 2s bands of N, O and F, is left out, so its count can be short.", "In our tests against measurement (in arXiv:1505.05245 and arXiv:2007.11150), r²SCAN put the d states of Zn and Cd 1.6 to 3.2 eV too high.", "Energies are from the valence-band top, and states are counted down to −12 eV, or −17 for Ba 5p and Cd 4d. A shell may have gaps between its marks, so its centre is a mean and needn't be a level. Weight in a distant band can pull a mark far out, and the centre too.", "The shares of the highest filled and the lowest empty state are means over any states that are degenerate with them. Those within 0.3 eV can differ, since a flatter band nearby can outweigh that state.", "The empty d shells of Ba and Sr are projected on for the shares, and not for the counts.", "The d shells of Ba and Sr are wide enough to take in part of the neighbours' states, so their weight in the filled states can be too high.", "These states are calculated without spin–orbit coupling, which would split Ba 5p.", "The remaining notes are on the crystal's structure and ground state.", "The gap in r²SCAN is typically 20 to 30% too narrow, by our tests."], "caution": "Some of these results are doubtful; see the notes after them.", "values": {"filled_shells": {"Ba 5p": {"electrons_per_atom": 5.9, "centre_eV": -11.17, "lower_mark_eV": -11.5, "upper_mark_eV": -10.6}, "Cd 4d": {"electrons_per_atom": 9.9, "centre_eV": -7.0, "lower_mark_eV": -7.2, "upper_mark_eV": -6.0}, "O 2p": {"electrons_per_atom": 5.4, "centre_eV": -0.99, "lower_mark_eV": -2.6, "upper_mark_eV": -0.1}}, "shares_within_0.3_eV_of_the_valence_band_top_percent": {"O 2p": 88, "Sr 4d": 6, "Ba 5d": 1, "Cd 4d": 1, "the rest": 4}, "shares_within_0.3_eV_of_the_conduction_band_bottom_percent": {"O 2p": 20, "Ba 5d": 8, "Sr 4d": 4, "the rest": 68}, "shares_of_the_highest_filled_state_percent": {"O 2p": 91, "Sr 4d": 4, "Cd 4d": 1, "the rest": 5}, "shares_of_the_lowest_empty_state_percent": {"O 2p": 16, "Ba 5d": 6, "Sr 4d": 3, "the rest": 74}}, "structure": {"cell": {"a": 3.659, "b": 12.376, "c": 12.606}, "sites": [["Ba", "4c", 0, 0.1165, 0.25], ["Sr", "8f", 0, 0.3712, 0.0405], ["Cd", "4c", 0, 0.851, 0.25], ["O", "4a", 0, 0, 0], ["O", "4c", 0, 0.4507, 0.25], ["O", "8f", 0, 0.2634, 0.6205]], "relaxed_in": "r²SCAN", "starting_structure": "a calculated one from the Alexandria database"}, "ground_state": {"method": "r²SCAN", "program": "our DFT code", "energy_above_hull_meV_per_atom": 65, "magnetic_order": "none"}, "notes_on_the_results": {"notes": ["The highest energy at which Ba 5p holds most of the states is −10.63 eV, and the next band begins 3.25 eV above that.", "The rest of the states lies in shells that aren't named, such as most elements' outer s, or in no orbital, as between the atoms. At the conduction-band bottom it is so large that the named shells are a poor description. Most metals' empty p shells aren't projected on, so their neighbours' counts and shares take in part of that weight."]}, "run_times": {"this_property": ["Our DFT code, r²SCAN single point with density of states, 2 runs (16 atoms, 147 k-points, 1,280-point k-mesh for the density of states): 48 to 59 s each on 16 vCPUs (Intel Xeon).", "Of these, the runs added for the analysis of the shells (methods run: r²SCAN) used 13 vCPU-minutes.", "Of these, the runs added for the analysis of the band edges (methods run: r²SCAN) used 16 vCPU-minutes.", "A calculation may also rest on runs that weren't added for it."]}}